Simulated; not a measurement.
{"formula": "CaCu3Ti4O12", "space_group": "Im-3", "property": "surface energy and band edges", "of": {"face": "(1 0 0)", "terminations": ["CaCu3O4, with 2 O at 1.31 Å beneath it as cut", "2 O, with 2 O at 0.14 Å and 4 Ti at 0.54 Å beneath it as cut"]}, "method": {"name": "r²SCAN on a slab", "program": "dft"}, "notes": ["The cut breaks 7.3 Ca–O (2.60 Å), 7.3 Cu–O (1.96 Å) and 7.3 Ti–O (1.96 Å) bonds per nm², besides 7.3 Cu–O (2.79 Å) contacts, for the two new faces together.", "The slab's two sides differ, so its energy and stress are their means, and any pair of numbers is in the order of the terminations.", "The slab is bare and stoichiometric. A learned potential (PET-OMat) chose its cut.", "The remaining notes are on the crystal's structure and ground state.", "r²SCAN can choose the wrong magnetic order, or give one to a crystal that really has none."], "caution": "Some of these results are doubtful; see the notes after them.", "values": {"mean_surface_energy_J_per_m2": null, "ionisation_energy_eV": null, "electron_affinity_eV": null}, "structure": {"cell": {"a": 7.387}, "sites": [["Ca", "2a", 0, 0, 0], ["Cu", "6b", 0, 0.5, 0.5], ["Ti", "8c", 0.25, 0.25, 0.25], ["O", "24g", 0, 0.1777, 0.3032]], "relaxed_in": "r²SCAN", "starting_structure": "a measured one from the Crystallography Open Database", "slab": {"atoms": 120, "thickness_A": 22.2, "surface_cell": {"a": 7.39, "b": 7.39, "gamma": 90.0}}}, "ground_state": {"method": "r²SCAN", "program": "dft", "energy_above_hull_meV_per_atom": 11, "magnetic_order": "antiferromagnetic"}, "notes_on_the_results": {"notes": ["As cut, the slab has an electric field inside, from a polar cut or from charge that passes between its sides, and it wasn't relaxed. Another termination of this face needn't have one. Such a field tilts a slab's levels, and makes its energy depend on its thickness. So its figures are unreliable, and none is given as a value.", "The remaining notes are on the crystal's structure and ground state.", "Without a U, the gap in r²SCAN of a compound with moments on an open d shell can be several times too narrow."], "on_the_method": {"known_error": "None applies, since it gives no value."}}, "run_times": {"this_property": ["The learned potential PET-OMat, first guess at the structure, which DFT may not use (40 atoms): 13 s on 4 vCPUs (Intel Xeon).", "The learned potential PET-OMat, screening and relaxations of candidate slabs, 6 runs: from 10 s (at most 96 atoms) to 6.6 min (at most 200 atoms, 1 face) on 16 vCPUs, summing to 17 min.", "r²SCAN single point, 14 runs (spin-polarised): from 73 s (80 atoms, 6 k-points, cell with vacuum) to 22 min (240 atoms, 4 k-points, cell with vacuum) on 16 vCPUs (AMD EPYC), summing to 1.7 h.", "r²SCAN single point, 4 runs (40 atoms, spin-polarised): from 45 s (33 k-points) to 72 s (32 k-points) on 4 vCPUs (AMD EPYC), summing to 3.7 min.", "r²SCAN single point, 4 runs (spin-polarised, cell with vacuum): from 37 min (240 atoms, 30 k-points) to 85 min (320 atoms, 24 k-points) on 32 vCPUs (Intel Xeon), summing to 3.5 h.", "r²SCAN single point, 3 runs (40 atoms, spin-polarised): from 2.9 min (108 k-points) to 7.0 min (576 k-points) on 4 vCPUs (Intel Xeon), summing to 14 min.", "r²SCAN relaxation in a fixed cell, 3 runs (spin-polarised, cell with vacuum): from 1.9 min (80 atoms, 6 k-points, 6 steps) to 8.9 min (160 atoms, 4 k-points, 8 steps) on 16 vCPUs (AMD EPYC), summing to 14 min.", "r²SCAN relaxation in a fixed cell, 2 runs (240 atoms, spin-polarised, cell with vacuum, 8 steps): 13 min (6 k-points) and 29 min (12 k-points) on 32 vCPUs (AMD EPYC).", "r²SCAN single point with band energies (120 atoms, 12 k-points, bands at 14 k-points, spin-polarised, cell with vacuum): 5.0 min on 16 vCPUs (AMD EPYC).", "r²SCAN single point with band energies (40 atoms, 3×3×3 k-mesh, bands at 1 k-point, spin-polarised): 26 s on 4 vCPUs (AMD EPYC).", "r²SCAN single point with band energies (240 atoms, 30 k-points, bands at 14 k-points, spin-polarised, cell with vacuum): 72 min on 32 vCPUs (Intel Xeon).", "HSE06 single point with band energies (40 atoms, 3×3×3 k-mesh, bands at 3 k-points, spin-polarised): 43 s on 32 vCPUs (AMD EPYC).", "HSE06 single point (80 atoms, 6 k-points, spin-polarised, cell with vacuum): 12 min on 16 vCPUs (AMD EPYC).", "Together these used 215 vCPU-hours.", "These runs were for 6 cuts of its faces together."]}}